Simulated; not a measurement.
{"formula": "Ni6SiTe2", "space_group": "I4mm", "property": "magnetic ground state among collinear orders", "method": {"name": "r²SCAN", "program": "dft", "known_error": "On metals of V to Ni other than oxides and halides in our tests, it told rightly whether a magnet has a net moment or is an antiferromagnet in 82 of 96, made strong magnets' net moments 14% too large on average, and gave moments to 13 of 22 that have no magnetic order. Its competing phases and elements may have used any of our builds. Put on one zero, their energies agreed within 0.13 meV per atom in nine of ten, but about one magnetic run in fifty ended in another state."}, "notes": ["The moments are spins alone, and a site's is that within a sphere whose radius is about 0.4 of its atom's shortest bond.", "A label such as Ni1 counts that element's sites, in the structure's order.", "The values with spin–orbit coupling rest on a further run, with no atom moved and the spins started along c. All the others leave it out.", "The polarisation is averaged over about 0.1 eV."], "caution": "Some of these results are doubtful; see the notes after them.", "values": {"magnetic_order": "ferromagnetic", "kind_of_order_is_decided_in_this_method": false, "net_moment_μB_per_formula_unit": 0.22, "magnetisation_T": 0.02, "site_moments_μB": {"Ni1": -0.03, "Ni3": 0.09}, "spin_polarisation_at_fermi_level_percent": 1, "with_spin_orbit": {"net_spin_moment_μB_per_formula_unit": 0.48}, "without_it_on_the_same_k_points": {"net_spin_moment_μB_per_formula_unit": 0.46}, "list_of_orders": [{"order": "parallel spins", "energy_meV_per_magnetic_atom": -1.1}, {"order": "no moments", "energy_meV_per_magnetic_atom": 0}]}, "structure": {"cell": {"a": 3.698, "c": 18.568}, "sites": [["Ni", "2a", 0, 0, 0], ["Ni", "2a", 0, 0, 0.3092], ["Ni", "4b", 0, 0.5, 0.0835], ["Ni", "4b", 0, 0.5, 0.4159], ["Si", "2a", 0, 0, 0.499], ["Te", "2a", 0, 0, 0.173], ["Te", "2a", 0, 0, 0.8195]], "relaxed_in": "r²SCAN", "starting_structure": "a calculated one, made by putting other elements into a structure from the Materials Project or the Crystallography Open Database and relaxing it with the learned potential PET-OMat"}, "ground_state": {"method": "r²SCAN", "program": "dft", "energy_above_hull_meV_per_atom": 54}, "notes_on_the_results": {"notes": ["By their coarse meshes of k-points, the list's energies can be several meV off.", "The magnetic order is undecided, since the lowest states are too close to rank with confidence. The values are for one of them. DFT often gives a metal weak moments that the real one lacks, so this one's may not be real.", "No state is clearly lower than this one, of those found from seven collinear starts. The list's distances and energies, per magnetic atom, are from rougher runs with fewer k-points, on the structure relaxed from parallel spins. With the full k-points, and relaxed only where that promised a gain, the best other state lies 0.6 meV per magnetic atom higher. One rougher run, whose opposed spins are slight within the atomic spheres, ended 0.1 meV per magnetic atom above parallel spins, and isn't counted among the other states. The atoms that count as magnetic here are 1/3 of the Ni.", "Its states at the Fermi level have no value with spin–orbit coupling, since the ground state and the further runs with it and without it don't all have the same net moment, which may or may not be the coupling's doing."]}}